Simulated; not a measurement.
{"series": "Core levels after adsorption of WF6 on NHx-ended silicon nitride", "what_changes": "its form and face", "about": "These values are gathered from the members' own records, and the series may have further members that aren't given here. A pair of members is compared in the methods that have both. The methods disagree on it if two put it in opposite orders, each by more than any stated margin, and it's otherwise too close to tell if one is within that margin. Signs are counted likewise. A percentage is null where the mean size is within the margin. Agreement between methods doesn't show that they're right.", "quantities": [{"quantity": "F 1s binding energy from the clean face's vacuum level, in eV", "methods_and_checks": ["Plane-wave PAW DFT in VASP 6.6.1, as the difference of total energies with and without a core hole, corrected on a surface for the hole's periodic images. Each functional takes the same structure, which r²SCAN+rVV10 in our DFT code relaxed, mostly from a learned potential's proposal. Each element's binding energies are tied to one measured line, so the functionals' agreement on their size shows little, and it's their changes between members that test them. The runs have a frozen core, and on our test molecules r²SCAN's 2p shifts of Al, Si, P and S were on average 6 to 7% larger than all-electron PySCF's, by up to 0.6 eV, and some metals' were off by as large a share or more. A small shift whose initial- and final-state parts nearly cancel can be off by a larger one. A member with unlike atoms of an element gives the sort that its note names. Unless the quantity names an element, that atom can be of another element from one member to the next, as the one that binds comes first. Outside metals each face has its own zero, its vacuum level, so a change of binding energy between faces includes that of their potentials, and spectra wouldn't show it as it stands. Members can differ in their site and coverage, and their own records have the known errors."], "members": [{"member": "β-Si₃N₄(0001) with 6.0 NH₂ and 6.0 NH per nm²", "note": "1s of F in WF6, bonded to W; its own record has a doubt; its sort is unchecked against measurements. Its energy was slow to settle, probably as electrons drifted into a level that the hole pulls down, so every functional's value may include some or all of that transfer. Its values, but for PBEsol's, are from a second start, which stops sooner, with less transfer of electrons, and where a transfer is real the first may be the better.", "r²SCAN": 689.64, "HSE06": 689.65, "PBEsol": 689.58}, {"member": "β-Si₃N₄(10-10) with 4.5 NH₂ and 4.5 NH per nm²", "note": "1s of F in WF6, bonded to W; its own record has a doubt; its sort is unchecked against measurements. Its energy was slow to settle, probably as electrons drifted into a level that the hole pulls down, so every functional's value may include some or all of that transfer.", "r²SCAN": 688.87, "HSE06": 688.89, "PBEsol": 688.86}, {"member": "amorphous Si₃N₄ with 4.3 NH₂ and 4.3 NH per nm²", "note": "1s of F in WF6, bonded to W, and to Si of the surface; its own record has a doubt; its sort is unchecked against measurements", "r²SCAN": 689.26, "HSE06": 689.21, "PBEsol": 689.23}], "agreement": {"margin": 0.1, "all methods": {"on_each_member's_sign": {"agree": 3, "disagree": 0}, "on_each_pair's_order": {"agree": 3, "disagree": 0}}, "HSE06 against r²SCAN": {"on_each_member's_sign": {"agree": 3, "disagree": 0}, "on_each_pair's_order": {"agree": 3, "disagree": 0}, "mean_difference": -0.00667, "mean_absolute_difference_as_percent_of_the_mean_size": 0.0, "mean_absolute_difference_in_changes_between_members_as_percent_of_their_mean_size": 9.1}, "PBEsol against r²SCAN": {"on_each_member's_sign": {"agree": 3, "disagree": 0}, "on_each_pair's_order": {"agree": 3, "disagree": 0}, "mean_difference": -0.0333, "mean_absolute_difference_as_percent_of_the_mean_size": 0.0, "mean_absolute_difference_in_changes_between_members_as_percent_of_their_mean_size": 6.5}}}, {"quantity": "shift from free WF6's F bonded to W, in eV", "methods_and_checks": ["Plane-wave PAW DFT in VASP 6.6.1, as the difference of total energies with and without a core hole, corrected on a surface for the hole's periodic images. Each functional takes the same structure, which r²SCAN+rVV10 in our DFT code relaxed, mostly from a learned potential's proposal. Each element's binding energies are tied to one measured line, so the functionals' agreement on their size shows little, and it's their changes between members that test them. The runs have a frozen core, and on our test molecules r²SCAN's 2p shifts of Al, Si, P and S were on average 6 to 7% larger than all-electron PySCF's, by up to 0.6 eV, and some metals' were off by as large a share or more. A small shift whose initial- and final-state parts nearly cancel can be off by a larger one. A member with unlike atoms of an element gives the sort that its note names. Unless the quantity names an element, that atom can be of another element from one member to the next, as the one that binds comes first. Outside metals each face has its own zero, its vacuum level, so a change of binding energy between faces includes that of their potentials, and spectra wouldn't show it as it stands. Members can differ in their site and coverage, and their own records have the known errors."], "members": [{"member": "β-Si₃N₄(0001) with 6.0 NH₂ and 6.0 NH per nm²", "note": "1s of F in WF6, bonded to W; counted from free WF6's F bonded to W; its own record has a doubt; its sort is unchecked against measurements. Its energy was slow to settle, probably as electrons drifted into a level that the hole pulls down, so every functional's value may include some or all of that transfer. Its values, but for PBEsol's, are from a second start, which stops sooner, with less transfer of electrons, and where a transfer is real the first may be the better.", "r²SCAN": -3.76, "HSE06": -3.8, "PBEsol": -3.76}, {"member": "β-Si₃N₄(10-10) with 4.5 NH₂ and 4.5 NH per nm²", "note": "1s of F in WF6, bonded to W; counted from free WF6's F bonded to W; its own record has a doubt; its sort is unchecked against measurements. Its energy was slow to settle, probably as electrons drifted into a level that the hole pulls down, so every functional's value may include some or all of that transfer.", "r²SCAN": -4.53, "HSE06": -4.56, "PBEsol": -4.48}, {"member": "amorphous Si₃N₄ with 4.3 NH₂ and 4.3 NH per nm²", "note": "1s of F in WF6, bonded to W, and to Si of the surface; counted from free WF6's F bonded to W; its own record has a doubt; its sort is unchecked against measurements", "r²SCAN": -4.14, "HSE06": -4.24, "PBEsol": -4.11}], "agreement": {"margin": 0.1, "all methods": {"on_each_member's_sign": {"agree": 3, "disagree": 0}, "on_each_pair's_order": {"agree": 3, "disagree": 0}}, "HSE06 against r²SCAN": {"on_each_member's_sign": {"agree": 3, "disagree": 0}, "on_each_pair's_order": {"agree": 3, "disagree": 0}, "mean_difference": -0.0567, "mean_absolute_difference_as_percent_of_the_mean_size": 1.4, "mean_absolute_difference_in_changes_between_members_as_percent_of_their_mean_size": 9.1}, "PBEsol against r²SCAN": {"on_each_member's_sign": {"agree": 3, "disagree": 0}, "on_each_pair's_order": {"agree": 3, "disagree": 0}, "mean_difference": 0.0267, "mean_absolute_difference_as_percent_of_the_mean_size": 0.6, "mean_absolute_difference_in_changes_between_members_as_percent_of_their_mean_size": 6.5}}}, {"quantity": "shift from the substrate's own line, of a surface atom that the species has changed, in eV", "methods_and_checks": ["Plane-wave PAW DFT in VASP 6.6.1, as the difference of total energies with and without a core hole, corrected on a surface for the hole's periodic images. Each functional takes the same structure, which r²SCAN+rVV10 in our DFT code relaxed, mostly from a learned potential's proposal. Each element's binding energies are tied to one measured line, so the functionals' agreement on their size shows little, and it's their changes between members that test them. The runs have a frozen core, and on our test molecules r²SCAN's 2p shifts of Al, Si, P and S were on average 6 to 7% larger than all-electron PySCF's, by up to 0.6 eV, and some metals' were off by as large a share or more. A small shift whose initial- and final-state parts nearly cancel can be off by a larger one. A member with unlike atoms of an element gives the sort that its note names. Unless the quantity names an element, that atom can be of another element from one member to the next, as the one that binds comes first. Outside metals each face has its own zero, its vacuum level, so a change of binding energy between faces includes that of their potentials, and spectra wouldn't show it as it stands. Members can differ in their site and coverage, and their own records have the known errors."], "members": [{"member": "β-Si₃N₄(0001) with 6.0 NH₂ and 6.0 NH per nm²", "note": "1s of surface N bonded to 2 H and Si, and to W of the species; its sort is unchecked against measurements", "r²SCAN": 2.43, "HSE06": 2.52, "PBEsol": 2.26}, {"member": "β-Si₃N₄(10-10) with 4.5 NH₂ and 4.5 NH per nm²", "note": "1s of surface N bonded to H and Si, and to W of the species; its sort is unchecked against measurements", "r²SCAN": 0.66, "HSE06": 0.69, "PBEsol": 0.59}, {"member": "amorphous Si₃N₄ with 4.3 NH₂ and 4.3 NH per nm²", "note": "2p3/2 of surface Si bonded to 4 N, and to F of the species; its own record has a doubt; its sort is unchecked against measurements", "r²SCAN": 0.56, "HSE06": 0.6, "PBEsol": 0.51}], "agreement": {"margin": 0.1, "all methods": {"on_each_member's_sign": {"agree": 3, "disagree": 0}, "on_each_pair's_order": {"agree": 2, "disagree": 0, "too_close_to_tell": 1}}, "HSE06 against r²SCAN": {"on_each_member's_sign": {"agree": 3, "disagree": 0}, "on_each_pair's_order": {"agree": 2, "disagree": 0, "too_close_to_tell": 1}, "mean_difference": 0.0533, "mean_absolute_difference_as_percent_of_the_mean_size": 4.4, "mean_absolute_difference_in_changes_between_members_as_percent_of_their_mean_size": 3.2}, "PBEsol against r²SCAN": {"on_each_member's_sign": {"agree": 3, "disagree": 0}, "on_each_pair's_order": {"agree": 2, "disagree": 0, "too_close_to_tell": 1}, "mean_difference": -0.0967, "mean_absolute_difference_as_percent_of_the_mean_size": 7.9, "mean_absolute_difference_in_changes_between_members_as_percent_of_their_mean_size": 6.4}}}]}